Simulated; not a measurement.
{"formula": "GaI3", "space_group": "P2_1/c", "property": "refractive index and optical absorption", "method": {"name": "r²SCAN+rVV10 by independent particles, moved to HSE06's gap, without excitons, local fields, phonons or spin–orbit coupling", "program": "dft", "known_error": "In our tests on three crystals of molecules or rare-gas atoms the refractive index was 6 to 9% too high, partly because their relaxed cells are denser than the measured ones."}, "notes": ["If p, d or f levels of I form a band edge, spin–orbit coupling mixes them, which can brighten a weak or forbidden transition, though not one that parity forbids.", "The onsets rest on HSE06's gap, which is too narrow in such crystals, and leave out excitons, which lower a real edge and so take back much of that error, or reverse it. In our two tests, that gap lay 0.3 and 0.4 eV above the measured edge of absorption.", "The remaining notes are on the crystal's structure and ground state.", "Only estimates put some other structures of this formula higher, so one may still be lower. They rest on stored DFT results in the DFT code's r²SCAN+D4, shifted by a fit to the scale of the DFT code's r²SCAN+rVV10. Only the shift depends on structures that a learned potential relaxed.", "In a crystal of molecules, the gap in r²SCAN+rVV10 was typically 35 to 45% narrower than by G₀W₀ in our tests.", "With spin–orbit coupling a gap in r²SCAN+rVV10 is usually too narrow, so it needn't be nearer the real one than the gap without."], "caution": "Some of these results are doubtful; see the notes after them.", "structure": {"cell": {"a": 9.546, "b": 6.008, "c": 11.78, "beta": 107.75}, "sites": [["Ga", "4e", 0.1979, 0.0016, 0.0489], ["I", "4e", 0.0007, 0.7316, 0.3801], ["I", "4e", 0.3316, 0.2438, 0.4502], ["I", "4e", 0.3334, 0.7522, 0.7135]], "relaxed_in": "r²SCAN+rVV10", "starting_structure": "a measured one from the Crystallography Open Database"}, "values": {"refractive_index_at_long_wavelengths": 2.13, "electronic_permittivity": 4.55, "refractive_index_at_589_nm": 2.25, "refractive_index_at_589_nm_by_polarisation": {"along b": 2.23, "perpendicular to the ab plane": 2.25, "along a": 2.26}, "birefringence_at_long_wavelengths": 0.027, "birefringence_at_589_nm": 0.033, "abbe_number": 12, "onset_of_direct_absorption_at_1_per_μm_eV": 3.2, "onset_above_band_gap_eV": 0.1, "onset_of_direct_absorption_at_10_per_μm_eV": 3.52, "direct_absorption_at_589_nm_per_μm": 0, "efficiency_of_an_ideal_solar_cell_0.5_μm_thick_by_direct_absorption_percent": 2.8}, "ground_state": {"method": "r²SCAN+rVV10", "program": "dft", "energy_above_hull_meV_per_atom": 0, "magnetic_order": "none"}, "notes_on_the_results": {"notes": ["Every transition is moved up by 0.64 eV, which makes the least direct gap 3.10 eV, as in HSE06. That is also its band gap.", "The transition across r²SCAN+rVV10's least direct gap, at Γ, is forbidden or nearly so: its Kane energy 2|p|²/m is under 0.01 eV. The first transition at that point whose mean Kane energy is 1 eV or more lies 0.56 eV higher.", "The polarisations' onsets lie close together: their spread, from where one reaches 1 per μm to where all do, is 0.06 eV.", "Up to 10 eV, the mean ε₂, smoothed by 0.1 eV, has peaks of 3.6 at 4.1 eV, 7.0 at 6.6 eV and 6.9 at 8.5 eV.", "Sunlight (AM1.5G) offers 1.4 mA/cm² above the band gap of 3.10 eV, of which a film 500 nm thick on a mirror, with no reflection at its front, absorbs 1.1. With only the radiative loss of a perfect absorber with that gap, a film's efficiency would be 2.8%.", "Spin–orbit coupling, which is left out, narrows the least direct gap by 0.30 eV, and may move the onsets by as much. A solar cell's efficiency could be far from this one."]}, "run_times": {"this_property": ["HSE06 single point with band energies (16 atoms, 18 k-points, bands at 7 k-points): 50 s on 32 vCPUs (Intel Xeon).", "r²SCAN+rVV10 single point with independent-particle optics (16 atoms, 32 k-points, 16-point k-mesh for the optics, 235 bands, k·p interpolation between the k-points): 4.2 min on 4 vCPUs (Intel Xeon).", "r²SCAN+rVV10 single point with independent-particle optics (16 atoms, 32 k-points, 1 k-point for the optics, 35 empty bands): 32 s on 16 vCPUs (Intel Xeon).", "Together these used 52 vCPU-minutes."]}}